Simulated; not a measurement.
{"material": "amorphous SiO₂/largely crystalline HfO₂ with an oxide layer of 75% Gd and 25% Dy", "family": "dipole layers between amorphous silica and largely crystalline hafnia", "design": {"dopant": "Dy", "codopant": "Gd", "share": 75}, "added_cations_1e14_per_cm2": {"Dy": 1.81, "Gd": 5.44}, "method": "Learned potentials made this structure. NEP89 quenched the two films, and PET-MAD relaxed them, and then, with every mass set to 25 u, melted the middle of the stack at 5000 K, held it at 3200 K for 4.5 ps, cooled it to 1400 K in 9 ps and then to 100 K, and relaxed it. r²SCAN in VASP at 420 eV (PAW, Γ point, dipole correction) then relaxed it for up to 12 steps, towards 0.12 eV/Å. Atoms tagged 0 stayed where the potentials put them, and those tagged 2 moved as one body. A threshold shift is the vacuum step of a blank, which is the same stack with a layer of HfO₂, less this stack's. The learned potential is poor for open 4f shells, so it melted Y in place of Dy, and only the DFT relaxation tells the two apart. There Dy is trivalent, with its 4f electrons held in the core, so their levels are left out of the gap. The learned potential is poor for open 4f shells, so it melted Y in place of Gd, and only the DFT relaxation tells the two apart. There Gd is trivalent, with its 4f electrons held in the core, so their levels are left out of the gap. Our DFT code has no PAW file of Eu, Gd or Yb with 4f in the core, so VASP calculated these cells. The undoped ones are our DFT code's.", "check_against_measurements": "This method missed its check: for six elements, differences between mean shifts were 0.32 V off, where 0.25 was allowed and predicting no change gives 0.44. That supports a large change's direction, and not its size. The other quantities are unchecked. Measured with Dy alone, in other stacks: about −0.25 V from a 1 nm cap, of which an unknown share reached the interface (Van Elshocht et al., Journal of Vacuum Science and Technology B 27, 209, 2009). Measured with Gd alone, in other stacks: about −0.35 V from a cap of unknown dose, though +0.11 V without the gate's silicon overlayer (Caraveo-Frescas et al., Applied Physics Letters, 2012).", "limits": "There is no silicon channel, gate metal or fixed charge, and the layer was put at the interface by hand. The potentials have no explicit long-range electrostatics. PET-MAD's energies favour large dipoles more than r²SCAN's do, so it probably exaggerates differences between layers. The slab's free faces can set its gap. The melt's height is fixed by an assumed volume for each oxide, which the added thickness mostly repeats.", "note": "This is one small glass. Its step scatters from glass to glass by 0.6 to 1.2 V, depending on the layer, so only the mean of many is a prediction. A state's shares are of its weight inside VASP's PAW spheres, and another division would give other shares.", "caution": "Some of these results are doubtful; see the notes after them.", "zero_of_the_shifts": "The blank only adds HfO₂ to HfO₂, which should shift nothing, yet its vacuum step lies 0.26 ± 0.05 V from that of the stack with no layer, for an unknown cause. So the zero of these shifts is unsure by about that much, and those from the blank were mostly more negative than the measured ones.", "threshold_shift_of_all_cells_V": {"mean": -0.475, "standard_error": 0.069, "cells": 128, "mean_from_the_stack_with_no_layer": -0.21}, "r2SCAN": {"vacuum_step_hafnia_less_silica_eV": -1.103, "slab_gap_eV": 3.954, "highest_filled_state_shares": {"O": 0.9, "Si": 0.0, "Hf": 0.04, "Gd": 0.03, "Dy": 0.02}, "lowest_empty_state_shares": {"O": 0.14, "Si": 0.0, "Hf": 0.86, "Gd": 0.0, "Dy": 0.0}, "threshold_shift_V": 0.127, "largest_force_left_eV_per_angstrom": 0.049, "dopants": {"Dy": {"effective_coordination_number": 4.78, "oxygen_bond_angstrom": 2.203, "share_of_its_oxygens_on_Si": 0.56, "share_of_its_oxygens_on_Hf": 0.33}, "Gd": {"effective_coordination_number": 5.75, "oxygen_bond_angstrom": 2.311, "share_of_its_oxygens_on_Si": 0.5, "share_of_its_oxygens_on_Hf": 0.54}}, "Si_O_Si_bridges": 40, "oxygens_on_one_Si": 15, "O_O_bonds": 0}, "structure_from_the_learned_potentials": {"cell_angstrom": [10.5, 10.5, 29.0], "elements": "O O O O O O Si O Si Si Si O O O O O Si Si Si O O O O O O Si Si Si O O O Si O O O O Si O O O O Si O O O O Si Si O O Si Si O O Si O O O O O Si Si Si Si O O O Si O O O Si O O Hf O O Hf O Hf O O O Hf O Hf O O O O Hf O Hf Hf Hf Hf O O O O O O Hf O O O Hf O Hf O O O O Hf O O Hf Hf O O O Hf O O Hf O Hf O O O Hf Hf O O O Hf Hf O O O O Hf O O O O O Gd Gd O O Dy Gd Gd O O O O O Gd O O Gd Dy", "tags": "10111001101101000101001001100010000101111001000010001111001111100101010121112212222122111221211121121122211112112222121221122112211122122111222111111111111111111111", "positions_angstrom": [[7.861, 2.353, 9.966], [5.072, 6.774, 6.328], [4.43, 7.066, 9.759], [8.718, 6.46, 12.211], [8.206, 9.526, 12.225], [7.881, 7.636, 5.991], [1.552, 8.604, 6.333], [6.307, 8.606, 10.658], [3.245, 5.895, 9.563], [4.148, 9.952, 6.166], [8.184, 0.196, 13.454], [0.666, 6.237, 14.516], [2.979, 3.093, 6.235], [3.736, 2.581, 12.05], [3.766, 5.393, 8.057], [9.77, 1.144, 8.422], [4.413, 2.364, 6.466], [7.816, 9.215, 10.663], [8.202, 1.289, 8.826], [3.486, 4.869, 10.788], [1.189, 4.68, 7.817], [5.832, 3.13, 6.158], [1.127, 8.98, 12.311], [2.469, 7.542, 7.198], [9.342, 5.638, 5.269], [1.542, 4.84, 14.486], [4.28, 1.098, 11.657], [9.357, 4.074, 5.716], [6.7, 7.83, 8.182], [0.802, 9.751, 7.197], [1.633, 6.307, 9.525], [0.252, 5.694, 8.678], [4.373, 0.968, 5.618], [9.897, 6.681, 7.677], [2.63, 5.498, 5.734], [7.015, 6.167, 10.2], [3.447, 0.871, 8.62], [6.734, 3.684, 11.84], [0.71, 9.904, 9.826], [5.889, 1.184, 11.395], [0.861, 3.548, 15.168], [7.42, 2.819, 6.438], [1.883, 1.278, 8.436], [4.662, 4.798, 13.291], [0.444, 3.66, 5.628], [4.423, 2.023, 8.055], [1.805, 4.212, 6.36], [0.62, 0.262, 8.436], [8.164, 1.574, 12.586], [3.784, 10.035, 7.758], [9.432, 7.019, 6.137], [6.34, 7.835, 6.605], [3.894, 0.013, 12.794], [9.659, 5.45, 9.86], [6.021, 7.371, 9.633], [2.104, 4.44, 13.019], [8.34, 2.939, 5.03], [7.462, 1.465, 7.372], [8.864, 8.041, 10.192], [3.614, 0.601, 10.217], [8.254, 3.401, 15.392], [8.607, 6.468, 10.599], [3.557, 4.182, 12.288], [3.541, 6.37, 6.783], [8.438, 3.956, 7.114], [7.868, 10.367, 9.551], [2.795, 9.296, 5.46], [7.152, 2.232, 11.461], [5.598, 9.187, 6.04], [1.13, 1.09, 12.025], [0.24, 7.899, 5.594], [1.109, 10.202, 11.333], [7.739, 3.092, 21.952], [2.736, 5.396, 15.5], [2.736, 6.507, 19.857], [3.777, 4.825, 20.325], [7.738, 10.093, 21.952], [3.9, 1.338, 22.449], [1.174, 8.876, 15.188], [1.235, 6.587, 23.544], [7.782, 1.34, 23.909], [10.267, 6.589, 22.15], [10.266, 3.089, 22.152], [8.312, 3.233, 19.772], [2.53, 4.838, 23.92], [1.235, 3.087, 23.544], [10.447, 9.823, 18.787], [3.283, 0.859, 15.296], [8.02, 10.219, 17.754], [7.782, 4.839, 23.907], [6.49, 3.086, 23.539], [5.891, 7.85, 19.013], [9.152, 4.838, 22.436], [1.761, 3.007, 19.808], [5.069, 3.639, 18.961], [10.201, 6.577, 19.219], [0.089, 1.338, 23.965], [1.98, 2.902, 17.756], [8.96, 4.162, 16.708], [5.343, 1.337, 23.97], [8.819, 1.34, 20.381], [8.8, 8.098, 20.277], [1.236, 10.086, 23.545], [0.088, 4.839, 23.966], [2.489, 6.591, 21.963], [5.098, 10.299, 16.999], [0.095, 2.761, 16.87], [10.132, 3.012, 18.848], [8.679, 10.031, 19.558], [10.265, 10.087, 22.153], [0.851, 0.923, 16.413], [3.657, 2.21, 19.578], [5.013, 10.087, 22.157], [6.489, 6.586, 23.538], [2.53, 1.341, 23.921], [5.342, 8.336, 23.97], [1.954, 7.244, 16.108], [9.152, 1.338, 22.437], [1.253, 1.192, 20.26], [2.487, 3.092, 21.961], [7.74, 6.591, 21.951], [7.129, 6.57, 19.861], [8.306, 6.515, 18.294], [2.53, 8.34, 23.918], [3.902, 8.337, 22.447], [1.036, 7.824, 20.056], [1.719, 9.779, 19.937], [5.342, 4.837, 23.97], [7.782, 8.339, 23.906], [6.657, 3.151, 15.469], [4.366, 8.633, 17.972], [3.157, 1.305, 17.228], [0.088, 8.336, 23.966], [5.013, 3.087, 22.157], [2.89, 7.173, 17.98], [6.489, 10.086, 23.539], [9.153, 8.337, 22.436], [3.554, 8.415, 20.268], [1.197, 5.197, 19.546], [6.464, 6.034, 15.166], [5.014, 6.586, 22.155], [3.9, 4.837, 22.448], [2.487, 10.094, 21.962], [6.596, 4.65, 19.963], [4.7, 2.565, 17.098], [9.642, 10.385, 14.13], [0.263, 7.07, 17.316], [1.417, 0.474, 14.19], [4.9, 4.618, 15.72], [8.566, 4.439, 14.219], [8.897, 8.085, 15.259], [8.38, 6.236, 16.126], [4.754, 9.839, 14.728], [10.052, 7.926, 13.483], [9.096, 5.086, 20.339], [2.862, 10.071, 18.324], [6.86, 2.478, 18.649], [4.927, 5.143, 17.782], [8.873, 1.916, 15.804], [6.7, 1.304, 16.763], [3.86, 8.205, 15.953], [6.903, 0.043, 14.469], [9.874, 9.648, 16.465], [6.896, 5.325, 13.079]]}, "structure_after_r2SCAN": {"cell_angstrom": [10.5, 10.5, 29.0], "elements": "O O O O O O Si O Si Si Si O O O O O Si Si Si O O O O O O Si Si Si O O O Si O O O O Si O O O O Si O O O O Si Si O O Si Si O O Si O O O O O Si Si Si Si O O O Si O O O Si O O Hf O O Hf O Hf O O O Hf O Hf O O O O Hf O Hf Hf Hf Hf O O O O O O Hf O O O Hf O Hf O O O O Hf O O Hf Hf O O O Hf O O Hf O Hf O O O Hf Hf O O O Hf Hf O O O O Hf O O O O O Gd Gd O O Dy Gd Gd O O O O O Gd O O Gd Dy", "tags": "10111001101101000101001001100010000101111001000010001111001111100101010121112212222122111221211121121122211112112222121221122112211122122111222111111111111111111111", "positions_angstrom": [[7.849, 2.384, 9.921], [5.072, 6.774, 6.328], [4.398, 7.105, 9.729], [8.698, 6.481, 12.13], [8.238, 9.541, 12.138], [7.881, 7.636, 5.991], [1.552, 8.604, 6.333], [6.303, 8.599, 10.644], [3.229, 5.92, 9.538], [4.148, 9.952, 6.166], [8.208, 0.232, 13.348], [0.612, 6.283, 14.34], [2.979, 3.093, 6.235], [3.76, 2.615, 12.018], [3.766, 5.393, 8.057], [9.77, 1.144, 8.422], [4.413, 2.364, 6.466], [7.815, 9.205, 10.602], [8.202, 1.289, 8.826], [3.494, 4.85, 10.696], [1.189, 4.68, 7.817], [5.832, 3.13, 6.158], [1.307, 9.091, 12.263], [2.469, 7.542, 7.198], [9.342, 5.638, 5.269], [1.495, 4.894, 14.329], [4.278, 1.134, 11.621], [9.357, 4.074, 5.716], [6.7, 7.83, 8.182], [0.802, 9.751, 7.197], [1.617, 6.328, 9.509], [0.252, 5.694, 8.678], [4.373, 0.968, 5.618], [9.897, 6.681, 7.677], [2.63, 5.498, 5.734], [6.984, 6.156, 10.154], [3.447, 0.871, 8.62], [6.688, 3.704, 11.787], [0.735, 9.874, 9.793], [5.876, 1.197, 11.317], [0.804, 3.608, 15.006], [7.42, 2.819, 6.438], [1.883, 1.278, 8.436], [4.648, 4.904, 13.17], [0.444, 3.66, 5.628], [4.423, 2.023, 8.055], [1.805, 4.212, 6.36], [0.62, 0.262, 8.436], [8.162, 1.606, 12.486], [3.784, 10.035, 7.758], [9.432, 7.019, 6.137], [6.34, 7.835, 6.605], [3.855, 0.043, 12.724], [9.637, 5.424, 9.824], [5.995, 7.372, 9.618], [2.087, 4.476, 12.881], [8.34, 2.939, 5.03], [7.462, 1.465, 7.372], [8.847, 8.027, 10.103], [3.584, 0.59, 10.211], [8.244, 3.433, 15.235], [8.583, 6.458, 10.528], [3.56, 4.219, 12.205], [3.541, 6.37, 6.783], [8.438, 3.956, 7.114], [7.84, 10.365, 9.507], [2.795, 9.296, 5.46], [7.126, 2.263, 11.402], [5.598, 9.187, 6.04], [1.186, 1.195, 11.86], [0.24, 7.899, 5.594], [1.25, 10.276, 11.242], [7.644, 3.095, 21.665], [2.686, 5.454, 15.334], [2.625, 6.507, 19.604], [3.626, 4.786, 20.067], [7.643, 10.096, 21.665], [3.805, 1.341, 22.162], [1.168, 8.931, 15.045], [1.139, 6.59, 23.257], [7.687, 1.343, 23.622], [10.171, 6.592, 21.863], [10.17, 3.092, 21.865], [8.25, 3.251, 19.518], [2.434, 4.841, 23.633], [1.14, 3.09, 23.258], [10.316, 9.846, 18.616], [3.341, 0.904, 15.19], [7.925, 10.254, 17.553], [7.687, 4.842, 23.62], [6.394, 3.09, 23.252], [5.852, 7.933, 18.84], [9.057, 4.841, 22.15], [1.68, 3.05, 19.577], [5.0, 3.67, 18.77], [10.106, 6.607, 18.988], [-0.007, 1.34, 23.678], [1.953, 2.999, 17.553], [8.91, 4.156, 16.594], [5.247, 1.34, 23.683], [8.718, 1.352, 20.115], [8.72, 8.086, 20.017], [1.14, 10.09, 23.258], [-0.007, 4.842, 23.679], [2.393, 6.594, 21.676], [5.026, 10.328, 16.911], [0.079, 2.802, 16.701], [10.114, 3.02, 18.67], [8.531, 10.032, 19.351], [10.17, 10.09, 21.866], [0.876, 0.992, 16.278], [3.599, 2.18, 19.324], [4.918, 10.09, 21.87], [6.394, 6.589, 23.251], [2.434, 1.344, 23.634], [5.246, 8.339, 23.683], [1.906, 7.292, 15.93], [9.057, 1.341, 22.15], [1.195, 1.223, 19.997], [2.392, 3.095, 21.674], [7.644, 6.594, 21.665], [7.053, 6.569, 19.59], [8.23, 6.526, 18.033], [2.435, 8.343, 23.632], [3.806, 8.34, 22.16], [0.958, 7.837, 19.804], [1.597, 9.806, 19.689], [5.247, 4.84, 23.683], [7.686, 8.342, 23.619], [6.64, 3.216, 15.234], [4.285, 8.664, 17.833], [3.118, 1.359, 17.108], [-0.008, 8.339, 23.68], [4.918, 3.09, 21.87], [2.796, 7.216, 17.771], [6.394, 10.089, 23.252], [9.058, 8.34, 22.149], [3.479, 8.411, 20.009], [1.092, 5.227, 19.295], [6.499, 6.111, 15.034], [4.918, 6.59, 21.868], [3.805, 4.84, 22.161], [2.392, 10.096, 21.676], [6.526, 4.658, 19.763], [4.646, 2.661, 16.915], [9.688, 10.454, 13.967], [0.182, 7.091, 17.09], [1.485, 0.54, 14.053], [4.882, 4.723, 15.588], [8.596, 4.511, 14.102], [8.874, 8.167, 15.036], [8.483, 6.275, 15.892], [4.769, 9.804, 14.613], [10.078, 8.025, 13.29], [9.005, 5.107, 20.069], [2.748, 10.081, 18.106], [6.782, 2.515, 18.444], [4.888, 5.244, 17.676], [8.864, 1.941, 15.618], [6.617, 1.351, 16.562], [3.834, 8.196, 15.806], [6.931, 0.065, 14.353], [9.815, 9.741, 16.284], [6.9, 5.371, 12.986]]}, "notes_on_the_results": {"known_limit": "Where our DFT code holds a lanthanide's 4f shell in the core, it uses pslibrary's PAW files with an added f projector. That projector was set by agreement with VASP, so a repeat in VASP isn't wholly independent. "}, "run_times": ["melt and quench of 2 cells with the learned potential PET-MAD, 64 runs (164 atoms): 1,963 to 4,196 s each on 4 vCPUs (AMD EPYC, Intel Xeon).", "r²SCAN relaxation in VASP, 128 runs (164 atoms): 984 to 3,728 s each on 16 vCPUs (AMD EPYC, Intel Xeon).", "HSE06 single point in VASP, 4 runs (164 atoms): 1,331 to 1,927 s each on 16 vCPUs (AMD EPYC, Intel Xeon)."]}